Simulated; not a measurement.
{"formula": "BaIn2Sb2", "space_group": "R-3m", "property": "Bader charges", "method": {"name": "r²SCAN+rVV10, with Bader's analysis of the density", "program": "our DFT code", "known_error": "In our tests on over 100 crystals, our DFT code's and VASP's mean charges of an element differed by 0.01 e in the median, and by about 0.3 e at most, in perchlorates, where our DFT code's match a calculation with all the electrons."}, "notes": ["A Bader charge is not an oxidation state: in a salt it's usually smaller, and in an alloy it also counts how the atoms share the space.", "Our own script averages the atoms' charges, and gives any maximum of the density on a bond between two like atoms of a non-metal or metalloid to those atoms.", "Electrons between the atoms, as in an electride, count as an atom's unless the density has a maximum there.", "The values leave out spin–orbit coupling.", "The remaining notes are on the crystal's structure and ground state.", "The ground state's two gaps alone don't show whether spin–orbit coupling has inverted the bands."], "caution": "The crystal's structure or ground state is in some doubt; see the notes after the results.", "structure": {"cell": {"a": 4.621, "c": 28.648}, "sites": [["Ba", "3a", 0, 0, 0], ["In", "6c", 0, 0, 0.4515], ["Sb", "6c", 0, 0, 0.255]], "relaxed_in": "r²SCAN+rVV10", "starting_structure": "a calculated one from the Open Quantum Materials Database"}, "values": {"mean_charges_e": {"Ba": 1.29, "In": 0.38, "Sb": -1.03}, "mean_basin_volumes_Å3": {"Ba": 29.4, "In": 29.8, "Sb": 43.8}}, "ground_state": {"method": "r²SCAN+rVV10", "program": "our DFT code", "energy_above_hull_meV_per_atom": 0, "magnetic_order": "none"}, "notes_on_the_results": {"notes": ["The remaining notes are on the crystal's structure and ground state.", "The ground state's bands, in r²SCAN+rVV10, touch or overlap only slightly, and that functional can close a real gap."]}, "run_times": {"this_property": ["Our DFT code, r²SCAN+rVV10 single point with Bader charges (5 atoms, 256 k-points): 13 s on 4 vCPUs (AMD EPYC)."]}}